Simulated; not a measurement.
{"material": "amorphous Y₀.₉Al₀.₁O₁.₅ on Si", "family": "amorphous insulators on silicon, germanium and other cubic channels", "design": {"channel": "Si", "host": "Y", "guest": "Al", "share": 0.1, "nitrogen": 0}, "what": "one periodic stack of amorphous Y₀.₉Al₀.₁O₁.₅ and Si(001), with two interfaces", "formula": "Al4Y40O82Si88", "method": "A stack is periodic, with two abrupt interfaces on Si(001), and has no native oxide, interlayer, hydrogen or fixed charge. The insulator has just enough extra anions to take the electrons of the faces' cut bonds. The insulator was melted and quenched between the faces by the learned potential PET-MAD, with every mass set to 25 u, under restraints that keep the channel whole, its back bonds free of anions, the anions apart and the film unpolarised. Then r²SCAN relaxed it for up to about eight steps at one k-point, with the channel's inner planes held, and lined up the two sides by the potentials at their atoms. The insulator's edges are medians over 6 cells of the glass alone, which PET-MAD quenched and r²SCAN relaxed. They are from PBE0 with 1/ε∞ of exact exchange, in one snapshot of PET-MAD's zero-point and 300 K vibrations. The channel's edges are HSE06's at r²SCAN's lattice, with the valence edge raised as spin–orbit coupling raises r²SCAN's. The code is our DFT code, but for the channel's lattice and spin–orbit shift and the glass's ε∞, which are VASP's.", "check_against_measurements": {"summary": "This method failed its check, against internal photoemission from one group on 12 channels and photoemission from seven groups on silicon. Between channels, a change in the insulator's conduction edge over the channel's valence edge was 0.68 eV off (root mean square), where 0.5 was allowed and predicting no change gives 0.70. A change of insulator was 0.69 eV off for electrons, against 0.64, and 0.87 for holes, against 0.92. Without silica, both were about twice as far off as predicting no change. Against internal photoemission, the conduction edges of insulators other than silica lay 0.5 eV too low on silicon, on average, and 0.5 eV too high on germanium. Barriers for holes were 0.7 eV too high on average, and Al₂O₃'s and HfO₂'s on silicon 0.9 to 2.3 eV too high. Nine of the alloy channels weren't compared, SiGe among them. The channel's gap, which the barrier for electrons subtracts, is unchecked, as are the density, the permittivity and the bonds.", "properties": {}}, "caveats": ["The potential feels no long-range field, and it sets where the ions near the interface end up, and so the interface's dipole. Melting eight pairs again in r²SCAN moved their mean barriers by up to 0.7 eV, and the standard errors leave that out.", "A stack has a gap if r²SCAN gives it over 0.3 eV at its one k-point. The others are averaged in, and the mean is unsound if they are the majority.", "By our own rule, a cell is partly crystallised if its cations' strongest Bragg peak is over half a perfect crystal's. Glassy ones have 0.15 to 0.4 of it, and some lie between.", "The hybrid's gaps of these glasses can miss those of real films by about 2 eV either way. Silica's is 9.9 eV against a measured 8.9 (Afanas'ev and Stesmans, 2000)."], "against_photoemission": "This very pair wasn't compared. In the check's Y₂O₃ on Si, the insulator's conduction edge over the channel's valence edge is 0.13 eV below the median of 2 series of measurements (whose values span 0.4 eV), and the barrier for holes is 0.14 eV below the median of 2 series of measurements (whose values span 0.8 eV). This design may miss by another amount.", "this_stack": {"electron_barrier_ev": 2.07, "hole_barrier_ev": 2.657, "r2scan_gap_at_one_k_point_ev": 1.193}, "mean_of_all_stacks": {"electron_barrier_ev": 1.835, "hole_barrier_ev": 2.892, "percent_with_a_gap": 100.0}, "partly_crystallised": false, "strongest_bragg_peak_of_the_cations": 0.257, "mean_atom_of_the_channel_faces": {"bonds_to_insulator_anions": 2.0, "bonds_to_insulator_cations": 0.0, "bonds_along_the_face": 0.0, "share_with_under_four_bonds": 0.0}, "largest_force_left_ev_angstrom": 0.293, "quench_ps": 13.8, "structure_from_learned_potential": {"lattice_angstrom": [[10.88, 0.0, 0.0], [0.0, 10.88, 0.0], [0.0, 0.0, 30.902]], "sites_fractional": [["Si", 0.0234, 0.0165, 0.4395], ["Si", 0.2371, 0.219, 0.4439], ["Si", 0.9804, 0.4845, 0.4449], ["Si", 0.2837, 0.7622, 0.4451], ["Si", 0.4754, 0.9842, 0.4414], ["Si", 0.7816, 0.2683, 0.4398], ["Si", 0.5306, 0.5024, 0.4424], ["Si", 0.7218, 0.7252, 0.4379], ["Si", 0.1308, 0.3754, 0.4027], ["Si", 0.3729, 0.1217, 0.3957], ["Si", 0.1328, 0.8667, 0.3999], ["Si", 0.3851, 0.6191, 0.3997], ["Si", 0.6333, 0.3683, 0.3961], ["Si", 0.8839, 0.1251, 0.3951], ["Si", 0.6204, 0.876, 0.3964], ["Si", 0.8752, 0.6218, 0.3972], ["Si", 0.0066, 0.2564, 0.353], ["Si", 0.2477, 0.9959, 0.3524], ["Si", 0.0017, 0.7499, 0.3541], ["Si", 0.2517, 0.5002, 0.3554], ["Si", 0.5005, 0.2483, 0.353], ["Si", 0.7509, 0.0009, 0.3529], ["Si", 0.4987, 0.7479, 0.3523], ["Si", 0.751, 0.4995, 0.3517], ["Si", 0.125, 0.125, 0.3081], ["Si", 0.375, 0.375, 0.3081], ["Si", 0.125, 0.625, 0.3081], ["Si", 0.375, 0.875, 0.3081], ["Si", 0.625, 0.125, 0.3081], ["Si", 0.875, 0.375, 0.3081], ["Si", 0.625, 0.625, 0.3081], ["Si", 0.875, 0.875, 0.3081], ["Si", 0.0, 0.0, 0.264], ["Si", 0.25, 0.25, 0.264], ["Si", 0.0, 0.5, 0.264], ["Si", 0.25, 0.75, 0.264], ["Si", 0.5, 0.0, 0.264], ["Si", 0.75, 0.25, 0.264], ["Si", 0.5, 0.5, 0.264], ["Si", 0.75, 0.75, 0.264], ["Si", 0.125, 0.375, 0.22], ["Si", 0.375, 0.125, 0.22], ["Si", 0.125, 0.875, 0.22], ["Si", 0.375, 0.625, 0.22], ["Si", 0.625, 0.375, 0.22], ["Si", 0.875, 0.125, 0.22], ["Si", 0.625, 0.875, 0.22], ["Si", 0.875, 0.625, 0.22], ["Si", 0.0, 0.25, 0.176], ["Si", 0.25, 0.0, 0.176], ["Si", 0.0, 0.75, 0.176], ["Si", 0.25, 0.5, 0.176], ["Si", 0.5, 0.25, 0.176], ["Si", 0.75, 0.0, 0.176], ["Si", 0.5, 0.75, 0.176], ["Si", 0.75, 0.5, 0.176], ["Si", 0.125, 0.125, 0.132], ["Si", 0.375, 0.375, 0.132], ["Si", 0.125, 0.625, 0.132], ["Si", 0.375, 0.875, 0.132], ["Si", 0.625, 0.125, 0.132], ["Si", 0.875, 0.375, 0.132], ["Si", 0.625, 0.625, 0.132], ["Si", 0.875, 0.875, 0.132], ["Si", 0.0004, 0.0007, 0.0853], ["Si", 0.2489, 0.253, 0.088], ["Si", 0.002, 0.5023, 0.0875], ["Si", 0.2513, 0.7507, 0.0877], ["Si", 0.5007, 0.9989, 0.0904], ["Si", 0.7516, 0.2511, 0.0864], ["Si", 0.5029, 0.4991, 0.0852], ["Si", 0.7553, 0.7471, 0.0876], ["Si", 0.131, 0.3823, 0.0429], ["Si", 0.3776, 0.1254, 0.0476], ["Si", 0.1328, 0.8775, 0.0416], ["Si", 0.38, 0.6319, 0.0423], ["Si", 0.6312, 0.3764, 0.0392], ["Si", 0.8795, 0.1305, 0.0402], ["Si", 0.6317, 0.8795, 0.0476], ["Si", 0.883, 0.6292, 0.041], ["Si", 0.9952, 0.2742, 0.9974], ["Si", 0.2809, 0.9879, 0.0006], ["Si", 0.0318, 0.7365, 0.9962], ["Si", 0.2379, 0.5281, 0.9982], ["Si", 0.5146, 0.2242, 0.0017], ["Si", 0.728, 0.0198, 0.0011], ["Si", 0.4967, 0.7772, 0.0021], ["Si", 0.7842, 0.4821, 0.9958], ["O", 0.2791, 0.7651, 0.9136], ["Y", 0.1298, 0.6278, 0.895], ["Y", 0.694, 0.0643, 0.6152], ["O", 0.8668, 0.166, 0.7586], ["Al", 0.8565, 0.5916, 0.8262], ["O", 0.8606, 0.2044, 0.6246], ["O", 0.254, 0.71, 0.7665], ["O", 0.3729, 0.0761, 0.6985], ["O", 0.3288, 0.6199, 0.6881], ["O", 0.0033, 0.5501, 0.4914], ["O", 0.2349, 0.4386, 0.7581], ["O", 0.2546, 0.501, 0.5601], ["O", 0.9392, 0.7397, 0.5545], ["Y", 0.3233, 0.871, 0.717], ["Y", 0.2579, 0.2336, 0.7317], ["Y", 0.6472, 0.827, 0.8149], ["Y", 0.8564, 0.2491, 0.5528], ["O", 0.7299, 0.3909, 0.7403], ["Y", 0.4369, 0.922, 0.9143], ["Y", 0.2443, 0.2994, 0.9234], ["O", 0.3892, 0.9355, 0.7819], ["Y", 0.5672, 0.2735, 0.9001], ["O", 0.4971, 0.4371, 0.4882], ["O", 0.1242, 0.621, 0.9821], ["O", 0.3022, 0.2479, 0.4898], ["O", 0.8883, 0.7546, 0.6908], ["O", 0.7555, 0.5422, 0.9491], ["Y", 0.4419, 0.1027, 0.8225], ["O", 0.9476, 0.9715, 0.4819], ["O", 0.885, 0.4511, 0.5771], ["Al", 0.8178, 0.8623, 0.657], ["Y", 0.8913, 0.3953, 0.8969], ["Y", 0.1256, 0.6504, 0.5436], ["O", 0.1177, 0.7852, 0.8459], ["O", 0.6324, 0.6115, 0.4553], ["O", 0.6605, 0.2705, 0.5717], ["O", 0.5372, 0.0479, 0.4842], ["O", 0.3554, 0.3413, 0.6775], ["O", 0.8777, 0.3749, 0.4585], ["Y", 0.6726, 0.4446, 0.6123], ["Y", 0.0537, 0.756, 0.7774], ["Y", 0.4143, 0.183, 0.6356], ["O", 0.5225, 0.4628, 0.8835], ["O", 0.0599, 0.1598, 0.6989], ["O", 0.9475, 0.2963, 0.8344], ["Y", 0.5306, 0.3898, 0.7157], ["Y", 0.101, 0.7858, 0.6471], ["Al", 0.9892, 0.4613, 0.6232], ["O", 0.9593, 0.9362, 0.6315], ["O", 0.294, 0.489, 0.951], ["O", 0.9955, 0.787, 0.9477], ["O", 0.9719, 0.9338, 0.7844], ["O", 0.2937, 0.8465, 0.6462], ["O", 0.3039, 0.9786, 0.8651], ["O", 0.17, 0.2102, 0.7948], ["O", 0.35, 0.2657, 0.8662], ["Y", 0.4326, 0.4148, 0.8216], ["Y", 0.45, 0.5746, 0.5485], ["O", 0.6928, 0.8415, 0.6242], ["O", 0.1125, 0.8609, 0.7137], ["Y", 0.2133, 0.2858, 0.5549], ["O", 0.2487, 0.6985, 0.49], ["O", 0.4023, 0.295, 0.5731], ["O", 0.7923, 0.0327, 0.5527], ["O", 0.9774, 0.0381, 0.8789], ["Y", 0.9829, 0.9365, 0.5548], ["O", 0.7703, 0.0028, 0.6859], ["Y", 0.7985, 0.7354, 0.9257], ["Y", 0.0617, 0.1471, 0.6295], ["Y", 0.7992, 0.5819, 0.7177], ["Y", 0.7396, 0.9909, 0.4894], ["O", 0.1266, 0.1189, 0.454], ["O", 0.6187, 0.2222, 0.6735], ["O", 0.6457, 0.5619, 0.6753], ["O", 0.7363, 0.2057, 0.4854], ["O", 0.9904, 0.5623, 0.7935], ["O", 0.7727, 0.9451, 0.9582], ["Y", 0.1319, 0.9293, 0.9006], ["Y", 0.2818, 0.4895, 0.6362], ["O", 0.4664, 0.5304, 0.7623], ["Y", 0.5721, 0.0336, 0.7233], ["O", 0.6209, 0.1215, 0.9852], ["O", 0.295, 0.5692, 0.8522], ["O", 0.0874, 0.595, 0.6227], ["O", 0.1012, 0.4252, 0.8889], ["Y", 0.5273, 0.7224, 0.6462], ["O", 0.0341, 0.1556, 0.555], ["O", 0.5496, 0.7436, 0.9539], ["O", 0.9166, 0.6231, 0.8803], ["O", 0.1555, 0.8417, 0.5707], ["O", 0.4381, 0.2649, 0.959], ["O", 0.6541, 0.5612, 0.5581], ["O", 0.7778, 0.6859, 0.7878], ["O", 0.7726, 0.4643, 0.8418], ["Y", 0.8203, 0.6133, 0.528], ["O", 0.7651, 0.2403, 0.9008], ["O", 0.7614, 0.7846, 0.4842], ["O", 0.5799, 0.2665, 0.8301], ["O", 0.4752, 0.5196, 0.6156], ["O", 0.525, 0.8484, 0.7032], ["O", 0.4972, 0.7743, 0.8618], ["O", 0.11, 0.3485, 0.6187], ["Y", 0.0078, 0.1138, 0.8138], ["O", 0.5064, 0.0437, 0.5968], ["Y", 0.4326, 0.6154, 0.9074], ["Y", 0.8287, 0.2585, 0.6952], ["Y", 0.778, 0.0406, 0.8952], ["Y", 0.759, 0.2981, 0.8033], ["O", 0.8889, 0.3768, 0.981], ["Y", 0.5185, 0.2457, 0.5211], ["Y", 0.1152, 0.4037, 0.815], ["O", 0.2465, 0.1155, 0.6024], ["O", 0.627, 0.0118, 0.7904], ["O", 0.4423, 0.2532, 0.7626], ["O", 0.5584, 0.0604, 0.8869], ["O", 0.8908, 0.4471, 0.6693], ["O", 0.3983, 0.8911, 0.9901], ["Al", 0.3174, 0.574, 0.7431], ["Y", 0.9551, 0.9967, 0.7206], ["O", 0.7544, 0.8485, 0.8721], ["Y", 0.3181, 0.7926, 0.8284], ["Y", 0.3408, 0.9184, 0.5849], ["O", 0.2501, 0.0321, 0.9517], ["O", 0.3801, 0.8763, 0.4569], ["O", 0.0679, 0.2367, 0.9545], ["O", 0.4462, 0.7521, 0.5777]]}, "structure_after_r2scan": {"lattice_angstrom": [[10.88, 0.0, 0.0], [0.0, 10.88, 0.0], [0.0, 0.0, 30.902]], "sites_fractional": [["Si", 0.0122, 0.0157, 0.4378], ["Si", 0.2223, 0.2185, 0.4415], ["Si", 0.9647, 0.4869, 0.4447], ["Si", 0.2779, 0.7536, 0.4452], ["Si", 0.4608, 0.9806, 0.4398], ["Si", 0.7733, 0.2677, 0.4371], ["Si", 0.5239, 0.5033, 0.4409], ["Si", 0.7146, 0.7249, 0.4376], ["Si", 0.1207, 0.3797, 0.4031], ["Si", 0.3622, 0.1209, 0.3947], ["Si", 0.126, 0.8625, 0.4013], ["Si", 0.3799, 0.6183, 0.3984], ["Si", 0.626, 0.3685, 0.3948], ["Si", 0.8784, 0.1257, 0.393], ["Si", 0.6126, 0.8755, 0.396], ["Si", 0.8673, 0.6237, 0.3963], ["Si", 0.0043, 0.2566, 0.3524], ["Si", 0.2418, 0.9906, 0.3522], ["Si", 0.999, 0.7482, 0.3537], ["Si", 0.2479, 0.4977, 0.3547], ["Si", 0.4958, 0.2447, 0.3524], ["Si", 0.7469, 0.9983, 0.3525], ["Si", 0.4955, 0.7451, 0.3516], ["Si", 0.7475, 0.4979, 0.3511], ["Si", 0.125, 0.125, 0.3081], ["Si", 0.375, 0.375, 0.3081], ["Si", 0.125, 0.625, 0.3081], ["Si", 0.375, 0.875, 0.3081], ["Si", 0.625, 0.125, 0.3081], ["Si", 0.875, 0.375, 0.3081], ["Si", 0.625, 0.625, 0.3081], ["Si", 0.875, 0.875, 0.3081], ["Si", 0.0, 0.0, 0.264], ["Si", 0.25, 0.25, 0.264], ["Si", 0.0, 0.5, 0.264], ["Si", 0.25, 0.75, 0.264], ["Si", 0.5, 0.0, 0.264], ["Si", 0.75, 0.25, 0.264], ["Si", 0.5, 0.5, 0.264], ["Si", 0.75, 0.75, 0.264], ["Si", 0.125, 0.375, 0.22], ["Si", 0.375, 0.125, 0.22], ["Si", 0.125, 0.875, 0.22], ["Si", 0.375, 0.625, 0.22], ["Si", 0.625, 0.375, 0.22], ["Si", 0.875, 0.125, 0.22], ["Si", 0.625, 0.875, 0.22], ["Si", 0.875, 0.625, 0.22], ["Si", 0.0, 0.25, 0.176], ["Si", 0.25, 0.0, 0.176], ["Si", 0.0, 0.75, 0.176], ["Si", 0.25, 0.5, 0.176], ["Si", 0.5, 0.25, 0.176], ["Si", 0.75, 0.0, 0.176], ["Si", 0.5, 0.75, 0.176], ["Si", 0.75, 0.5, 0.176], ["Si", 0.125, 0.125, 0.132], ["Si", 0.375, 0.375, 0.132], ["Si", 0.125, 0.625, 0.132], ["Si", 0.375, 0.875, 0.132], ["Si", 0.625, 0.125, 0.132], ["Si", 0.875, 0.375, 0.132], ["Si", 0.625, 0.625, 0.132], ["Si", 0.875, 0.875, 0.132], ["Si", 0.001, 0.0003, 0.0856], ["Si", 0.2483, 0.253, 0.088], ["Si", 0.0017, 0.5028, 0.0873], ["Si", 0.2517, 0.7512, 0.0873], ["Si", 0.4978, 0.9999, 0.0905], ["Si", 0.75, 0.2513, 0.0869], ["Si", 0.5022, 0.499, 0.0853], ["Si", 0.7545, 0.7467, 0.0881], ["Si", 0.131, 0.382, 0.0429], ["Si", 0.374, 0.1248, 0.0468], ["Si", 0.1325, 0.8781, 0.0409], ["Si", 0.3795, 0.6311, 0.0417], ["Si", 0.6272, 0.3733, 0.0394], ["Si", 0.8777, 0.1302, 0.0418], ["Si", 0.6257, 0.875, 0.0489], ["Si", 0.8805, 0.6296, 0.041], ["Si", 0.9921, 0.274, 0.9988], ["Si", 0.2816, 0.9867, 0.9989], ["Si", 0.0306, 0.7361, 0.9961], ["Si", 0.236, 0.5289, 0.9978], ["Si", 0.5118, 0.2206, 0.0008], ["Si", 0.7239, 0.017, 0.0055], ["Si", 0.4938, 0.7768, 0.0006], ["Si", 0.7793, 0.48, 0.9975], ["O", 0.2682, 0.7645, 0.9099], ["Y", 0.1135, 0.6273, 0.8846], ["Y", 0.6591, 0.0693, 0.6085], ["O", 0.829, 0.1584, 0.7586], ["Al", 0.8551, 0.5793, 0.83], ["O", 0.8299, 0.202, 0.6208], ["O", 0.2202, 0.7061, 0.7667], ["O", 0.3401, 0.0733, 0.6921], ["O", 0.2345, 0.6182, 0.6888], ["O", 0.979, 0.5563, 0.491], ["O", 0.2033, 0.4218, 0.7618], ["O", 0.2181, 0.4943, 0.5584], ["O", 0.9171, 0.7376, 0.5567], ["Y", 0.2711, 0.846, 0.7106], ["Y", 0.2331, 0.2206, 0.7304], ["Y", 0.6824, 0.8371, 0.8153], ["Y", 0.83, 0.2464, 0.5488], ["O", 0.7005, 0.388, 0.7386], ["Y", 0.4419, 0.9188, 0.9096], ["Y", 0.2324, 0.3036, 0.9237], ["O", 0.3585, 0.9373, 0.7698], ["Y", 0.5636, 0.2739, 0.8986], ["O", 0.4837, 0.4412, 0.4868], ["O", 0.1226, 0.6211, 0.9831], ["O", 0.2853, 0.2497, 0.4876], ["O", 0.8366, 0.7518, 0.6842], ["O", 0.7439, 0.5373, 0.951], ["Y", 0.4329, 0.0943, 0.816], ["O", 0.9284, 0.9714, 0.4783], ["O", 0.8424, 0.4458, 0.5755], ["Al", 0.7814, 0.8669, 0.6495], ["Y", 0.8803, 0.3936, 0.8993], ["Y", 0.1035, 0.6561, 0.5402], ["O", 0.1072, 0.804, 0.8432], ["O", 0.6297, 0.6071, 0.4549], ["O", 0.631, 0.2598, 0.5658], ["O", 0.519, 0.0484, 0.4823], ["O", 0.3159, 0.3399, 0.677], ["O", 0.8689, 0.3718, 0.4576], ["Y", 0.6297, 0.4242, 0.6107], ["Y", 0.017, 0.7533, 0.7827], ["Y", 0.3834, 0.1881, 0.632], ["O", 0.4972, 0.4549, 0.8809], ["O", 0.9984, 0.1495, 0.6952], ["O", 0.9254, 0.2779, 0.8366], ["Y", 0.4979, 0.3876, 0.711], ["Y", 0.0373, 0.7613, 0.654], ["Al", 0.9531, 0.4527, 0.619], ["O", 0.9248, 0.9306, 0.6287], ["O", 0.2936, 0.4873, 0.9513], ["O", 0.9903, 0.7881, 0.9484], ["O", 0.8878, 0.9158, 0.7878], ["O", 0.199, 0.866, 0.644], ["O", 0.3088, 0.9781, 0.8613], ["O", 0.1322, 0.1762, 0.7896], ["O", 0.2881, 0.2875, 0.8569], ["Y", 0.4075, 0.4148, 0.8182], ["Y", 0.4075, 0.5644, 0.5468], ["O", 0.666, 0.8442, 0.6135], ["O", 0.0558, 0.851, 0.7201], ["Y", 0.184, 0.2804, 0.5525], ["O", 0.2514, 0.6758, 0.4885], ["O", 0.378, 0.296, 0.5684], ["O", 0.7668, 0.0338, 0.5484], ["O", 0.9691, 0.0335, 0.8807], ["Y", 0.9583, 0.935, 0.5507], ["O", 0.7241, 0.9986, 0.6808], ["Y", 0.7895, 0.7353, 0.9306], ["Y", 0.0292, 0.1351, 0.6272], ["Y", 0.767, 0.5717, 0.7124], ["Y", 0.7206, 0.9919, 0.4851], ["O", 0.114, 0.1181, 0.4534], ["O", 0.5882, 0.2514, 0.6612], ["O", 0.6154, 0.5498, 0.6715], ["O", 0.7196, 0.205, 0.4812], ["O", 0.0097, 0.5583, 0.8131], ["O", 0.7725, 0.9401, 0.9637], ["Y", 0.1327, 0.9306, 0.9002], ["Y", 0.2383, 0.4879, 0.6348], ["O", 0.4236, 0.5269, 0.7553], ["Y", 0.5164, 0.9971, 0.7186], ["O", 0.6176, 0.1151, 0.9869], ["O", 0.2884, 0.5779, 0.8489], ["O", 0.0475, 0.5876, 0.6175], ["O", 0.0853, 0.4237, 0.893], ["Y", 0.5217, 0.7099, 0.6326], ["O", 0.0054, 0.1523, 0.5523], ["O", 0.5471, 0.7425, 0.9523], ["O", 0.8956, 0.6238, 0.8843], ["O", 0.1386, 0.8575, 0.5489], ["O", 0.4378, 0.2589, 0.957], ["O", 0.6154, 0.5817, 0.5655], ["O", 0.7971, 0.6728, 0.7872], ["O", 0.7626, 0.4565, 0.8425], ["Y", 0.7859, 0.6174, 0.5326], ["O", 0.7538, 0.2437, 0.9097], ["O", 0.7482, 0.7846, 0.4845], ["O", 0.5577, 0.2626, 0.8283], ["O", 0.4345, 0.5086, 0.6161], ["O", 0.4681, 0.8253, 0.6887], ["O", 0.4958, 0.7775, 0.8568], ["O", 0.0743, 0.3419, 0.6156], ["Y", 0.9708, 0.0945, 0.8134], ["O", 0.4689, 0.0349, 0.5992], ["Y", 0.4205, 0.6176, 0.9038], ["Y", 0.8021, 0.2529, 0.6915], ["Y", 0.7783, 0.0453, 0.9035], ["Y", 0.7374, 0.2973, 0.8007], ["O", 0.8875, 0.3783, 0.9828], ["Y", 0.4904, 0.2446, 0.5151], ["Y", 0.1085, 0.366, 0.8212], ["O", 0.2164, 0.1206, 0.5992], ["O", 0.5956, 0.9915, 0.785], ["O", 0.4161, 0.2439, 0.7599], ["O", 0.5598, 0.0643, 0.8863], ["O", 0.8655, 0.4432, 0.6681], ["O", 0.3986, 0.8914, 0.9875], ["Al", 0.2662, 0.5639, 0.7426], ["Y", 0.8992, 0.9865, 0.722], ["O", 0.749, 0.8577, 0.8784], ["Y", 0.3119, 0.7942, 0.8226], ["Y", 0.2946, 0.9185, 0.5874], ["O", 0.2502, 0.0327, 0.9502], ["O", 0.3704, 0.8706, 0.4567], ["O", 0.0611, 0.2315, 0.9556], ["O", 0.384, 0.7378, 0.5807]]}, "definitions": "The barrier for holes is the channel's valence edge less the insulator's, and that for electrons is the insulator's conduction edge less the channel's. By our own rule, the glass's valence edge passes over one filled level for every 20 anions, which in oxides usually puts it 0.2 to 0.7 eV under the highest, and with nitrogen can put it further. Its conduction edge passes over up to as many empty levels that are spread over fewer than ten atoms.", "run_times": ["r²SCAN and HSE06 on the channel's crystal in our DFT code (8 atoms): 26 s on 16 vCPUs (Intel Xeon).", "melt, quench and vibrations of the glass with PET-MAD, 6 runs (100 atoms): 1,407 to 1,757 s each on 4 vCPUs (AMD EPYC).", "r²SCAN relaxation of the glass in our DFT code, 6 runs (100 atoms): 154 to 314 s each on 16 vCPUs (AMD EPYC).", "levels of the glass in our DFT code, once with HSE06 and twice with dielectric-dependent PBE0, 6 runs (100 atoms): 286 to 358 s each on 16 vCPUs (AMD EPYC, Intel Xeon).", "melt and quench of the insulator on the channel with PET-MAD, 10 runs (214 atoms): 982 to 1,627 s each on 16 vCPUs (AMD EPYC).", "r²SCAN relaxation of the stack in our DFT code, 10 runs (214 atoms): 129 to 300 s each on 16 vCPUs (AMD EPYC, Intel Xeon)."]}